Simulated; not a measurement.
{"formula": "Cu6SnWS8", "space_group": "F-43m", "property": "point defect", "of": {"defect": "Sn on W's site"}, "method": {"name": "r²SCAN supercell at one k-point, searched from several starting structures in PBEsol, corrected for its size, and set against HSE06's band edges", "program": "VASP 6.6.1, with our DFT code for the band edges and the permittivity, and pydefect 0.10.1 for the correction", "known_error": "This sort of defect wasn't checked systematically, but donors' levels deeper than 0.1 eV were 0.4 eV from measured ones on average, and anion vacancies' 0.6 eV; formation energies were 0.5 eV off for Schottky and Frenkel pairs, nearly all in halides, and a like calculation of neutral oxygen vacancies was 0.8 eV off."}, "notes": ["Only the nearest neighbours are listed, so longer bonds may be left out.", "The remaining notes are on the crystal's structure and ground state.", "r²SCAN puts Cu's and Ag's filled d levels too high, so such a compound's gap is typically 0.6 to 1.1 eV too narrow, and can close."], "caution": "The crystal's structure or ground state is in some doubt; see the notes after the results.", "values": {"host_band_gap_eV": 1.6, "stable_charges": null, "transition_levels": [{"charges": "0/-1", "above_valence_band_eV": null, "below_conduction_band_eV": null}, {"charges": "-1/-2", "above_valence_band_eV": null, "below_conduction_band_eV": null}], "formation_energy_with_fermi_level_at_valence_band_top_eV": {"0": null, "-1": null, "-2": 4.95}, "formation_energy_with_fermi_level_in_mid_gap_eV": null, "growth_for_these_energies": {"favours_the_defect": "most", "chemical_potentials_from_elements_at_0_K_eV": {"Sn": -0.17, "W": -1.06}, "in_equilibrium_with": ["solid Cu₃SnS₄ from Alexandria"]}, "opposite_growth": {"chemical_potentials_from_elements_at_0_K_eV": {"Sn": -1.72, "W": -1.98}, "in_equilibrium_with": ["solid Cu₃S₂ (structure by analogy)", "solid WS₂ from the Materials Project"], "adds_to_formation_energy_eV": 0.64}, "unpaired_electrons": {"-1": 1, "-2": 0}}, "structure": {"cell": {"a": 10.808}, "sites": [["Cu", "24f", 0.2515, 0, 0], ["Sn", "4c", 0.25, 0.25, 0.25], ["W", "4a", 0, 0, 0], ["S", "16e", 0.3803, 0.3803, 0.3803], ["S", "16e", 0.8795, 0.8795, 0.8795]], "relaxed_in": "r²SCAN", "starting_structure": "a calculated one from the Materials Cloud three-dimensional crystals database, as copied in the data set Massive Atomic Diversity"}, "ground_state": {"method": "r²SCAN", "program": "our DFT code", "energy_above_hull_meV_per_atom": 0, "magnetic_order": "none"}, "notes_on_the_results": {"notes": ["Charges from +2 to −2 were calculated, in a supercell of 64 atoms whose images lie 10.8 Å apart. There, at one mean-value k-point, away from Γ, VASP relaxed 14 defect structures with PBEsol, and then, with r²SCAN, the best at each charge that the defect held. A relaxation stops, often at its first step in the second functional, once it is predicted to gain under 4 meV more in the first or 8 meV in the second, and that gain is counted. One that runs out of steps may have up to 50 meV left. The size correction (after Kumagai and Oba) uses a static permittivity of 8.4.", "Aligned by the mean electrostatic potential, HSE06's valence-band top lies 0.66 eV below r²SCAN's, and its conduction-band bottom 0.14 eV above r²SCAN's, whose gap is 0.80 eV with the supercell's settings. These values leave out spin–orbit coupling, which narrows the ground state's gap by 0.03 eV. Unless it is said below, a deep level stays put while those edges move, so its depth changes by that edge's shift.", "The level (0/−1) isn't given: a further hole may well be held like the one before it, but this method can't show how deeply. It isn't known whether the defect can turn positive.", "At a charge of −2, it has 4 S at 2.44 Å and 6 Cu at 2.76 to 2.80 Å, where W had 4 S at 2.26 Å and 6 Cu at 2.72 Å. At a charge of −1, with one unpaired electron and 52% of the atoms' spin on six Cu and one S, it has 4 S at 2.43 Å and 6 Cu at 2.79 Å, where W had 4 S at 2.26 Å and 6 Cu at 2.72 Å.", "This method gives each carrier all of its band edge's move from r²SCAN to HSE06, or none of it, though a carrier may really take a part. Carriers that several atoms near the defect share are given none, which may leave the calculated state too low at a charge of −1. Carriers in a wide orbital are given all of it, which raises the calculated state by 2.6 eV at a charge of +2 and 2.0 eV at +1, and may be too much. So the energy at a charge of +2, +1 or −1 turns on that, and isn't settled. That leaves the list of stable charges, the formation energy in mid-gap and the levels (0/−1) and (−1/−2) unsettled.", "These further numbers aren't settled. By r²SCAN's own states, at +2, +1, 0, −1 and −2, (0/−1) lies 0.26 eV inside the valence band. A carrier in a wide orbital is counted from its band edge there, and moves with it from r²SCAN to HSE06. The energy of a hole in a wide orbital depends on the cell. At its one k-point, the perfect crystal's highest filled level lies 0.07 eV below the valence-band top. At a charge of −1 the search for a trapped hole found one that is bound by 0.13 eV, but only 15% of it lies on its leading atom. The distortion that traps the hole costs 1.18 eV, so that its light would peak at 0.30 eV.", "These numbers aren't settled, and are only for information. The charges that came out stable are 0, −1 and −2. With the Fermi level at the valence-band top, the formation energy came out at 4.10 eV at a charge of +2, 3.77 eV at +1, 3.20 eV or less at 0 and 3.45 eV at −1. A bound isn't a run's energy, but that of the next charge with a weakly bound carrier added. Counted from the valence-band top, the runs put the level (−1/−2) at 1.50 eV. In mid-gap the formation energy came out at 2.65 eV.", "The remaining notes are on the crystal's structure and ground state.", "Learned potentials relaxed some other structures of this formula and put them higher, and DFT didn't calculate them, so one may still be lower."]}, "run_times": {"this_property": ["Our DFT code, r²SCAN single point (16 atoms, 3×3×3 k-mesh): 11 s on 4 vCPUs (AMD EPYC).", "Our DFT code, HSE06 single point (16 atoms, 4×4×4 k-mesh): 38 s on 16 vCPUs (AMD EPYC).", "Our DFT code, r²SCAN single point with band energies (16 atoms, 4×4×4 k-mesh, bands at 4 k-points): 13 s on 4 vCPUs (AMD EPYC).", "Our DFT code, r²SCAN DFPT Γ-point phonons, permittivity and Born charges with their ground state (16 atoms, 5×5×5 k-mesh, further k-points of its own for the field's response): 98 s on 16 vCPUs (AMD EPYC).", "pydefect, finite-size charge corrections, 17 runs: 2 to 3 s each on 4 vCPUs (AMD EPYC), summing to 39 s.", "Its runs, timed or not, include those on the perfect crystal, and any on an element, but not those behind its hull of competing phases."]}}